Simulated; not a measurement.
{"material": "amorphous Ta₅₆Pb₄₄ oxide", "family": "optical oxide films and glasses", "design": {"base": "Ta", "second": "Pb", "second_percent": 44, "third": null, "third_percent": 0, "fourth": null, "fourth_percent": 0}, "nominal_atomic_percent": {"O": 64.79, "Pb": 15.49, "Ta": 19.72}, "method": "The learned potential PET-MAD-S 1.6 cooled 6 melts of about 101 atoms (starting temperature 4200 to 4500 K) at 93 to 98 K/ps, with its pressure corrected to DFT's, to 45% of their starting temperature, and then to 300 K in a few ps. r²SCAN+rVV10 then relaxed each glass's atoms and volume at 0 K. Springs kept the hot anions from pairing. So fast a quench leaves more disorder than a real glass has, and the composition may really crystallise or unmix. VASP then calculated the cells in r²SCAN+rVV10 at one k-point, without spin. A cell counts as relaxed if no force is over 0.15 eV/Å. A learned potential proposes how the ions follow a strain or a field, and directions in which it slides are pinned. That can leave one cell's modulus a fifth too high. The moduli are Voigt's averages, an upper bound. Neighbours are counted within 1.32 times the cation's usual distance to its three nearest anions, and their means are over the cations. The mean bond length averages each kind of bond's median. The formation energy is from the elements' crystals and molecules, whose runs had their own cutoff and k-meshes, with no correction. The electrons' responses are plain r²SCAN's. The spectrum is of independent electrons on a finer mesh, with the empty bands raised by HSE06's shift. Tauc's line is fitted where α is 30,000 to 200,000 per cm, and no gap is given where it ends well below the cells' lowest transitions. The index is at 633 nm, from ε∞ in a finite field, with that spectrum's dispersion.", "check_against_measurements": {"summary": "Against measurements on dense films and bulk glasses of oxides and oxynitrides, this method's mean error, and its root-mean-square error in a change, were: density 1% low and 5% (45 cases); Young's modulus 18% low and 21% (29 cases); index 1% high and 3% (34 cases); dielectric constant κ 3% low and 37% (76 cases); Tauc gap 13% low and 23% (31 cases, and 1 with no value). Over amorphous materials of all sorts, they were 1% high and 2% for 50 bond lengths, and 1% high and 13% for 53 coordination numbers. No formation energy or thermal conductivity was compared.", "properties": {"density": {"bar": "met", "least_change_taken_as_resolved": "12%"}, "Young's modulus": {"bar": "missed, with an error in a change of 21% (23% among films), against a bar of 11% and 64% for predicting no change", "least_change_taken_as_resolved": "26%"}, "refractive index": {"bar": "missed, with an error in a change of 4.1% among films, against a bar of 3.5% and 19% for predicting no change", "least_change_taken_as_resolved": "7%"}, "dielectric constant κ": {"bar": "missed, with an error in a change of 37% (45% among films), against a bar of 15% and 90% for predicting no change", "least_change_taken_as_resolved": "57%"}, "Tauc gap": {"bar": "missed, with an error in a change of 23%, against a bar of 9% and 39% for predicting no change", "least_change_taken_as_resolved": "26%"}, "mean bond length": {"bar": "missed, with an error in a change of 2.7% among films, against a bar of 2% and 22% for predicting no change", "least_change_taken_as_resolved": "4%"}, "mean coordination number": {"bar": "missed, with an error in a change of 13% (15% among films), against a bar of 10% and 69% for predicting no change", "least_change_taken_as_resolved": "17%"}}}, "density_g_per_cm3": {"mean": 8.041, "standard_error": 0.12, "cells": 6}, "youngs_modulus_gpa": {"mean": 53.43, "standard_error": 4.631, "cells": 6}, "refractive_index": {"mean": 2.188, "standard_error": 0.025, "cells": 3}, "static_dielectric_constant": {"mean": 23.063, "standard_error": 0.935, "cells": 3}, "tauc_gap_ev": {"mean": 3.927, "standard_error": 0.01, "cells": 3}, "mean_coordination": {"mean": 5.589, "standard_error": 0.073, "cells": 6}, "mean_bond_length_angstrom": {"mean": 2.209, "standard_error": 0.01, "cells": 6}, "formation_energy_ev_per_atom": {"mean": -2.53, "standard_error": 0.011, "cells": 6}, "reuss_lower_bound_on_youngs_modulus_gpa": 47.261, "neighbours": {"O": {"Pb": {"number": 1.358, "median_distance_angstrom": 2.514}, "Ta": {"number": 1.678, "median_distance_angstrom": 1.962}}, "Pb": {"O": {"number": 5.691, "median_distance_angstrom": 2.514}}, "Ta": {"O": {"number": 5.508, "median_distance_angstrom": 1.962}}}, "spectrum": {"note": "Near and below the gap it includes the defect states that so fast a quench leaves.", "photon_energy_ev": [2.9, 3.4, 3.9, 4.4, 4.9, 5.4, 5.9, 6.4, 6.9], "epsilon_2": [0.0, 0.0, 0.003, 0.375, 1.436, 2.96, 5.036, 6.221, 6.413]}, "notes_on_the_results": {"remarks": ["Cell 4 gave no response to a field. Its Born charges missed their sum rule by over 0.1 e an atom, as a stalled run's can, and it is left out.", "Cell 1's response to a field is kept, but is doubtful. ", "HSE06's highest filled and lowest empty levels at Γ, which may be a defect's, lie 4.25, 3.97, 4.04, 4.21 eV apart in the cells. It puts the six levels on each side of the gap 0.78 eV further apart, on average, than r²SCAN does.", "Tauc's line is fitted to the cells' mean r²SCAN spectrum of independent electrons, raised by that much, where α is 30,000 to 200,000 cm⁻¹. α first reaches 10,000 cm⁻¹ at 4.25 eV and 100,000 cm⁻¹ at 4.80 eV.", "The cells' own indices are 2.138, 2.208, 2.218, and those cells' mean density is 7.975 g/cm³."]}, "run_times": ["melt and quench on the learned potential PET-MAD-S 1.6 (with VASP's single points, to correct its pressure), 6 runs (100 to 102 atoms): 4,401 to 9,115 s each on 4 vCPUs (AMD EPYC, Intel Xeon).", "r²SCAN+rVV10 relaxation in VASP, 6 runs (100 to 102 atoms): 785 to 8,013 s each on 16 vCPUs (AMD EPYC, Intel Xeon).", "r²SCAN response to a field in VASP, 4 runs (100 to 102 atoms): 1,453 to 5,117 s each on 16 vCPUs (AMD EPYC, Intel Xeon).", "r²SCAN response to a field in VASP (again, by damped steps, as the Born charges had missed their sum rule), with no result, 2 runs: 3,576 to 7,231 s each on 16 vCPUs (AMD EPYC, Intel Xeon).", "r²SCAN+rVV10 force constants in VASP, 3 runs (100 to 102 atoms): 855 to 1,434 s each on 16 vCPUs (AMD EPYC).", "r²SCAN+rVV10 elastic constants in VASP, 6 runs (100 to 102 atoms): 1,108 to 1,982 s each on 16 vCPUs (AMD EPYC, Intel Xeon).", "HSE06 levels in VASP, 4 runs (100 to 102 atoms): 274 to 521 s each on 16 vCPUs (AMD EPYC, Intel Xeon).", "r²SCAN optical spectrum in VASP, 4 runs (100 to 102 atoms): 685 to 1,986 s each on 16 vCPUs (AMD EPYC, Intel Xeon).", "r²SCAN response to a field in VASP (again, by damped steps, as the Born charges had missed their sum rule), 2 runs (100 to 102 atoms): 3,986 to 4,474 s each on 16 vCPUs (AMD EPYC)."]}